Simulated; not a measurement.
{"formula": "Ti3VSb2(PO4)6", "space_group": "R3", "property": "Mössbauer parameters", "of": {"nucleus": "121Sb"}, "method": {"name": "r²SCAN", "program": "dft", "known_error": "In our tests its isomer shifts missed 16 measured ones by 0.5 mm/s on average, and its quadrupole couplings missed 83 measured ones of various elements, three of them Sb's, by 10% in the median."}, "notes": ["The parameters are for atoms at rest. Velocities are for the γ ray of 37.13 keV. They are calculated without the U, on the structure and in the magnetic order that r²SCAN+U gave. The coupling is eQVzz, for the ground level's tabulated quadrupole moment Q of −543 mb (Stone, IAEA, INDC(NDS)-0833, 2021). A site's number counts its element's sites in the structure's order.", "The hyperfine field rests on the calculated magnetic order, leaves out its orbital and dipolar parts, and isn't given as a value. At Sb in Pd₂MnSb it was 15% too large (Phys. Rev. C 13, OSTI 7362589).", "The isomer shift is against InSb, from the density at the nucleus by a straight line that is fitted to the measured shifts of 16 sites. In our tests that line put InSb itself at +0.47 mm/s, and not at zero. How well it ranks similar crystals hasn't been tested.", "Spin–orbit coupling is left out, which can move the gradients at and beside Sb. In our tests it moved some heavy elements' by next to nothing, and Bi's in Bi₂Se₃ by over half.", "The gradients are those of the magnetic state, whose order, uneven filling of the orbitals or slight distortion can give a site a gradient or an asymmetry that the structure's symmetry forbids.", "The remaining notes are on the crystal's structure and ground state.", "In our tests on oxides, the gap in r²SCAN with a U missed measured ones by 0.5 eV on average, and was about as often too wide as too narrow.", "r²SCAN+U can choose the wrong magnetic order, or give one to a crystal that really has none."], "caution": "The crystal's structure or ground state is in some doubt; see the notes after the results.", "values": {"sites": {"Sb1": {"isomer_shift_mm_per_s": -7.34, "quadrupole_coupling_mm_per_s": 12.43, "Vzz_1e21_V_per_m2": -28.3, "asymmetry": 0.0, "Vzz_axis": "along c", "contact_hyperfine_field_T": null}, "Sb2": {"isomer_shift_mm_per_s": -10.06, "quadrupole_coupling_mm_per_s": 5.39, "Vzz_1e21_V_per_m2": -12.3, "asymmetry": 0.0, "Vzz_axis": "along c", "contact_hyperfine_field_T": null}}, "mean_isomer_shift_mm_per_s": -8.7}, "structure": {"cell": {"a": 8.669, "c": 22.238}, "sites": [["Ti", "3a", 0, 0, 0], ["Ti", "3a", 0, 0, 0.2015], ["Ti", "3a", 0, 0, 0.5045], ["V", "3a", 0, 0, 0.7039], ["Sb", "3a", 0, 0, 0.3686], ["Sb", "3a", 0, 0, 0.8612], ["P", "9b", 0.0015, 0.7122, 0.0976], ["P", "9b", 0.0373, 0.3683, 0.2639], ["O", "9b", 0.019, 0.2097, 0.5404], ["O", "9b", 0.0208, 0.8088, 0.0387], ["O", "9b", 0.019, 0.8241, 0.1526], ["O", "9b", 0.0305, 0.8321, 0.7684], ["O", "9b", 0.1366, 0.442, 0.3215], ["O", "9b", 0.1589, 0.4864, 0.9219], ["O", "9b", 0.1703, 0.6839, 0.0987], ["O", "9b", 0.1756, 0.4837, 0.5983]], "relaxed_in": "r²SCAN+U (U = 1.4 eV on Ti and 1 eV on V)", "starting_structure": "a calculated one from the Alexandria database"}, "ground_state": {"method": "r²SCAN+U", "program": "dft", "energy_above_hull_meV_per_atom": 83, "magnetic_order": "ferrimagnetic", "kind_of_order_is_decided_in_this_method": false}, "notes_on_the_results": {"notes": ["At Sb1 the calculation gives a contact hyperfine field of −2.0 T, counted as positive along the crystal's net spin moment.", "At Sb2 the calculation gives a contact hyperfine field of −5.9 T, counted as positive along the crystal's net spin moment.", "By Löwdin's projections, Sb1's valence shell holds 1.82 s and 1.56 p electrons, of which the p orbital along the axis of Vzz holds 0.67 electrons, and the two across it 0.44 each on average; Sb2's valence shell holds 1.90 s and 1.52 p electrons, of which the p orbital along the axis of Vzz holds 0.57 electrons, and the two across it 0.48 each on average. These counts move charge from anions to cations, so they compare only between sites with like neighbours, and to about 0.03 electron. In our tests such counts followed large changes of a gradient, but not always those of about 10%. In a few test crystals an s electron was worth about −19 mm/s of shift, and a p electron +1.", "The remaining notes are on the crystal's structure and ground state.", "The magnetic order is undecided, since the lowest states are too close to rank with confidence.", "The electrons with a U may settle in several states, and this is the lowest that a search found in this cell."]}, "run_times": {"this_property": ["r²SCAN single point, 3 runs (36 atoms, spin-polarised): from 2.5 min (3×3×3 k-mesh) to 8.4 min (108 k-points) on 16 vCPUs (Intel Xeon), summing to 15 min.", "r²SCAN single point with electric field gradients (36 atoms, 108 k-points, spin-polarised): 5.7 min on 16 vCPUs (Intel Xeon).", "Together these used 5.6 vCPU-hours."]}}